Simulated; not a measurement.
{"formula": "NbCrNi6", "space_group": "Pmm2", "property": "orbital make-up of the electronic states", "method": {"name": "r²SCAN, with Löwdin's projections of the states", "program": "our DFT code", "known_error": "In our tests on 61 crystals, our DFT code and VASP agreed within 0.05 eV on a centre and 1 point on a share nine times in ten, but another choice of orbitals often changes a share by 10 to 60% of itself, and typically moves a centre by 0.1 eV, or by 0.3 for an early metal's d and 0.7 for a metal's p."}, "notes": ["Our DFT code projects the states on free atoms' orbitals, made orthogonal by Löwdin's method, and our own script averages over energy, so counts and shares are approximate.", "A shell's centre is the mean energy of the middle 80% of its filled states, over all its element's atoms, and its marks are the means around their 10% and 90% points. Its count includes its share of the bonds, so a formally empty shell has one too.", "Energies are from the Fermi level, and states are counted down to −12 eV, or −17 for Nb 4d and Cr 3d. A shell may have gaps between its marks, so its centre is a mean and needn't be a level. Weight in a distant band can pull a mark far out, and the centre too.", "Densities of states are of both spins, and are converged to about 5%, except beside narrow peaks and in dips. Those at the Fermi level are averaged over about 0.1 eV, so beside a steep edge they take in its tail.", "The rest of the states lies in shells that aren't named, such as most elements' outer s, or in no orbital, as between the atoms. Most metals' empty p shells aren't projected on, so their neighbours' counts and shares take in part of that weight.", "The remaining notes are on the crystal's structure and ground state.", "r²SCAN puts the magnetic metals Cr, Fe and Co too low in energy beside many of their compounds, so one that has been made can seem unstable, most of all where that element is among its competing phases.", "r²SCAN can give a metal moments that are too large, or that the real one lacks, and can choose the wrong order."], "values": {"filled_shells": {"Nb 4d": {"electrons_per_atom": 4.4, "centre_eV": -3.33, "lower_mark_eV": -5.2, "upper_mark_eV": -1.0}, "Cr 3d": {"electrons_per_atom": 5.1, "centre_eV": -2.34, "lower_mark_eV": -4.5, "upper_mark_eV": -0.4}, "Ni 3d": {"electrons_per_atom": 8.8, "centre_eV": -2.13, "lower_mark_eV": -3.9, "upper_mark_eV": -0.6}}, "states_at_the_fermi_level_per_eV_per_atom": 0.69, "mean_states_per_eV_per_atom_in_ranges_from_the_fermi_level": {"−1.5 to 0 eV": 1.66, "−0.3 to 0 eV": 1.03, "0 to 0.3 eV": 0.59, "0 to 1.5 eV": 0.66}, "shares_at_the_fermi_level_percent": {"Ni 3d": 62, "Cr 3d": 20, "Nb 4d": 8, "the rest": 11}, "states_at_the_fermi_level_per_eV_per_atom_of_its_element": {"Nb 4d": 0.43, "Cr 3d": 1.11, "Ni 3d": 0.57}}, "structure": {"cell": {"a": 4.125, "b": 5.048, "c": 4.425}, "sites": [["Nb", "1a", 0, 0, 0], ["Cr", "1d", 0.5, 0.5, 0.3108], ["Ni", "1b", 0, 0.5, 0.9907], ["Ni", "1c", 0.5, 0, 0.348], ["Ni", "2g", 0, 0.2567, 0.4941], ["Ni", "2h", 0.5, 0.2593, 0.8164]], "relaxed_in": "r²SCAN", "starting_structure": "a guess, made by putting other elements into another crystal's structure, and relaxing or resizing it with learned potentials"}, "ground_state": {"method": "r²SCAN", "program": "our DFT code", "energy_above_hull_meV_per_atom": 23, "magnetic_order": "antiferromagnetic"}, "notes_on_the_results": {"notes": ["Within 1.5 eV of the Fermi level the density of states, per eV and atom and averaged over about 0.1 eV, is highest (2.38) at the lower end of that range. Within 1.5 eV of the Fermi level it is lowest (0.39) at +1.30 eV."]}, "run_times": {"this_property": ["Our DFT code, r²SCAN single point with density of states (16 atoms, 7×7×7 k-mesh, 13×13×13 k-mesh for the density of states, spin-polarised): 4.6 min on 16 vCPUs (AMD EPYC)."]}}